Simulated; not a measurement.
{"formula": "Cs2RhNp2Se6", "space_group": "P-1", "property": "relaxed structure and formation energy", "method": {"name": "r²SCAN+rVV10", "program": "dft", "known_error": "On compounds of Pa to Cm in our tests, with or without rVV10, it missed over 50 measured formation enthalpies by 0.07 to 0.08 eV per atom and 147 volumes by 2.2% on average."}, "notes": ["A learned potential took the relaxation's first steps, and DFT finished it. No distortion of lower symmetry was looked for, except any that an order of spins or orbitals brings, so the crystal may be unstable against one.", "The values with spin–orbit coupling rest on a further run, with no atom moved and the spins started along c. All the others leave it out. With Pa to Cm we haven't tested the coupling's effect on the formation energy against measurement, and it can differ much between functionals and between programs.", "The hull is built from a list of measured and predicted phases of these elements, in the same method. Most of those were relaxed by a learned potential and then loosely by DFT, which in a few left the potential's cell as it was.", "In our tests the cohesive energies of 22 transition metals missed by 0.4 eV per atom on average, and a compound carries its elements' errors in proportion.", "In our tests the cohesive energies of Th to Cm missed by up to 1 eV per atom.", "A label such as Se1 counts that element's sites, in the structure's order.", "The formation energy is relative to bcc Cs, fcc Rh, α-Np and trigonal Se.", "Our list of phases has no other structure of this formula, so none was compared.", "A partly filled 5f shell has several states in r²SCAN, and a calculation can end in one that is up to 0.1 eV per atom above the lowest, with another gap and another ranking of the magnetic orders. An order of the 5f electrons can distort a crystal far more here than it really does: in our tests it strained a cubic one by 3.5%.", "The moments on neptunium are the spins alone, without the orbital moment, which opposes the spin and is usually as large or larger. The real moments on neptunium, and their order, may be quite different, or they may vanish.", "Neptunium has no stable isotope, so this crystal is radioactive.", "r²SCAN+rVV10 can give a metal moments that are too large, or that the real one lacks, and can choose the wrong order."], "caution": "Some of these results are doubtful; see the notes after them.", "structure": {"cell": {"a": 6.669, "b": 7.019, "c": 8.861, "alpha": 100.7, "beta": 95.88, "gamma": 117.83}, "sites": [["Cs", "2i", 0.1652, 0.8162, 0.502], ["Rh", "1a", 0, 0, 0], ["Np", "2i", 0.3384, 0.6812, 0.9994], ["Se", "2i", 0.072, 0.3723, 0.1776], ["Se", "2i", 0.2369, 0.2402, 0.8261], ["Se", "2i", 0.3661, 0.0736, 0.1886]], "relaxed_in": "r²SCAN+rVV10", "before_relaxation": {"source": "a calculated one from the Alexandria database", "space_group": "C2/m", "cell": {"a": 7.018, "b": 11.875, "c": 8.966, "beta": 105.74}, "sites": [["Cs", "4g", 0, 0.1721, 0], ["Rh", "2c", 0, 0, 0.5], ["Np", "4h", 0, 0.3314, 0.5], ["Se", "4i", 0.2456, 0, 0.3251], ["Se", "8j", 0.2198, 0.1528, 0.6786]]}}, "values": {"formation_energy_eV_per_atom": -1.36, "energy_above_hull_meV_per_atom": 94, "cohesive_energy_eV_per_atom": 4.4, "band_gap_eV": 0.0, "states_at_fermi_level_per_eV_per_atom": 0.23, "unenhanced_sommerfeld_coefficient_mJ_per_K2_per_mol_of_atoms": 0.53, "density_g_per_cm3": 6.21, "volume_Å3_per_atom": 31.98, "magnetic_order": "ferromagnetic", "kind_of_order_is_decided_in_this_method": false, "net_moment_μB_per_formula_unit": 7.0, "formation_energy_with_spin_orbit_eV_per_atom": -1.343, "band_gap_with_spin_orbit_eV": 0.0, "states_at_fermi_level_with_spin_orbit_per_eV_per_atom": 0.27, "dimensions_of_bonding": 3, "is_polar": false, "nearest_neighbours_Å": {"Rh–Se": 2.58, "Np–Se": 2.83, "Cs–Se": 3.54}, "neighbours": {"Cs": "6 Se at 3.54 to 3.62 Å", "Rh": "6 Se (2 at 2.58 and 4 at 2.59 Å) [RhSe₆ octahedron, angles 85 to 95°]", "Np": "6 Se at 2.83 to 2.93 Å [NpSe₆ octahedron, angles 74 to 97°]", "Se1": "1 Rh at 2.58 Å, 2 Np at 2.83 and 2.93 Å and 2 Cs at 3.56 and 3.59 Å", "Se2": "1 Rh at 2.59 Å, 2 Np at 2.84 and 2.91 Å and 2 Cs at 3.54 and 3.58 Å", "Se3": "1 Rh at 2.59 Å, 2 Np at 2.86 Å and 2 Cs at 3.62 Å"}, "shortest_distances_of_other_pairs_Å": {"Rh–Np": 3.85, "Cs–Cs": 3.92, "Np–Np": 3.96}, "lowest_mixture_of_other_formulas": [{"formula": "CsNpSe2", "space_group": "P6_3/mmc", "share_of_atoms": 0.727, "formation_energy_eV_per_atom": -1.803, "structure_is_from": "Alexandria"}, {"formula": "RhSe2", "space_group": "Pnma", "share_of_atoms": 0.273, "formation_energy_eV_per_atom": -0.525, "structure_is_from": "the Materials Project"}], "energy_above_that_mixture_meV_per_atom": 94}, "notes_on_the_results": {"notes": ["The states at the Fermi level are averaged over about 0.1 eV. Its bands overlap so little that this average may be what gives it most of them, so they and the Sommerfeld coefficient are only rough.", "The crystal's relaxation began in space group C2/m with 11 atoms in the primitive cell, and didn't keep that symmetry.", "Through its 6 Se, Rh shares edges with 6 Np. Through its 6 Se, Np shares edges with 3 Rh and 3 Np. That count leaves out Cs.", "The magnetic order is undecided, since the lowest states are too close to rank with confidence.", "Any gap is under 0.05 eV, as the valence and conduction bands touch or nearly do. r²SCAN puts the filled 5f levels of neptunium too high and the empty ones too low, which can close a gap, and then makes its magnetic order unreliable.", "With spin–orbit coupling it has no gap, as the valence and conduction bands, of both spins together, touch. Without it there is none, as they overlap by at least 0.02 eV."]}, "run_times": {"relaxation_and_ground_state": ["The learned potential PET-OMat, first guess at the structure, which DFT may not use (11 atoms): 11 s on 4 vCPUs (AMD EPYC).", "r²SCAN+rVV10 single point (11 atoms, 30 k-points, spin-polarised): 9.2 min on 4 vCPUs (Intel Xeon).", "r²SCAN+rVV10 single point, 20 runs (spin-polarised): from 43 s (11 atoms, 100 k-points, light settings) to 17 min (22 atoms, 48 k-points, light settings) on 16 vCPUs, summing to 95 min.", "r²SCAN+rVV10 single point, 6 runs (spin-polarised): from 6.0 min (11 atoms, 280 k-points) to 55 min (44 atoms, 96 k-points) on 32 vCPUs, summing to 2.8 h.", "r²SCAN+rVV10 relaxation, 2 runs (spin-polarised): 9.1 min (11 atoms, 135 k-points, 8 steps) and 13 min (22 atoms, 64 k-points, 2 steps) on 16 vCPUs (Intel Xeon).", "r²SCAN+rVV10 relaxation, 5 runs (spin-polarised): from 21 min (22 atoms, 64 k-points, 2 steps) to 80 min (44 atoms, 18 k-points, 8 steps) on 32 vCPUs, summing to 3.9 h.", "r²SCAN+rVV10 single point, with its SCF unconverged, 4 runs (spin-polarised): from 12 min (44 atoms, 30 k-points, light settings) to 38 min (44 atoms, 96 k-points) on 16 vCPUs (Intel Xeon), summing to 96 min.", "r²SCAN+rVV10 relaxation, with its SCF unconverged, 5 runs (spin-polarised): from 6.1 min (22 atoms, 32 k-points) to 20 min (22 atoms, 64 k-points) on 16 vCPUs (Intel Xeon), summing to 63 min.", "r²SCAN+rVV10 single point with band energies, 4 runs (11 atoms, 280 k-points, spin-polarised): from 5.0 min (bands at 76 k-points) to 7.3 min (bands at 45 k-points) on 32 vCPUs (AMD EPYC), summing to 25 min.", "r²SCAN+rVV10 single point with density of states (11 atoms, 60 k-points, 480-point k-mesh for the density of states, spin-polarised): 7.2 min on 16 vCPUs (Intel Xeon).", "r²SCAN+rVV10+SOC single point with density of states (11 atoms, 60 k-points, 480-point k-mesh for the density of states): 21 min on 16 vCPUs (Intel Xeon).", "r²SCAN+rVV10+SOC single point with band energies (11 atoms, 60 k-points, bands at 22 k-points): 14 min on 16 vCPUs (Intel Xeon).", "Together these used 314 vCPU-hours."]}}